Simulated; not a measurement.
{"formula": "Ba2MgUO6", "space_group": "Fm-3m", "property": "Seebeck coefficient against doping and temperature", "of": {"carriers": "electrons"}, "method": {"name": "Boltzmann equation at a constant relaxation time, on r²SCAN's bands with spin–orbit coupling", "program": "The DFT code and BoltzTraP2 26.3.1", "known_error": "In our only tests with gaps over 1 eV in r²SCAN, on three oxides and TiCoSb, whose gaps reach 2.2 eV, it fell short of all 14 measured coefficients, typically by a third."}, "notes": ["Each mass is that of one parabolic band with as many electrons and the same conductivity or Seebeck coefficient.", "While one sign of carrier conducts, the coefficient depends on how the relaxation time changes with energy, and not on its length. The second set of values has scattering in proportion to the density of states, which in doped crystals missed measurements by more, nearly always falling short, and sometimes had the wrong sign.", "Doping only moves the Fermi level in the static crystal's bands, which is crude at 10²¹ per cm³. Phonon drag and polarons are left out, and whether the crystal can be so doped or so heated isn't calculated.", "The remaining notes are on the crystal's structure and ground state.", "Where empty 5f levels set the gap, that in r²SCAN can be far narrower than a hybrid functional's, and we haven't tested it against measurement.", "With spin–orbit coupling a gap in r²SCAN is usually too narrow, so it needn't be nearer the real one than the gap without."], "caution": "Some of these results are doubtful; see the notes after them.", "values": {"net_doping_per_cm3": [1e+18, 1e+19, 1e+20, 1e+21], "seebeck_coefficient_microvolt_per_K": {"300 K": [-819, -620, -421, -217], "600 K": [-820, -621, -422, -218], "900 K": [-541, -618, -422, -218]}, "seebeck_coefficient_with_scattering_by_density_of_states_microvolt_per_K": {"300 K": [-825, -627, -428, -224], "600 K": [-823, -625, -426, -222], "900 K": [620, -589, -425, -222]}, "conductivity_over_relaxation_time_1e18_per_ohm_m_s": {"300 K": [3.8e-05, 0.00038, 0.0037, 0.035], "600 K": [1.9e-05, 0.00019, 0.0019, 0.017], "900 K": [1.4e-05, 0.00013, 0.0012, 0.012]}, "undoped_seebeck_coefficient_microvolt_per_K": {"900 K": 1183}, "undoped_seebeck_coefficient_with_scattering_by_density_of_states_microvolt_per_K": {"900 K": 1229}, "undoped_conductivity_over_relaxation_time_1e18_per_ohm_m_s": {"900 K": 8.2e-05}, "undoped_carriers_of_each_sign_per_cm3": {"900 K": 2.1e+16}, "fermi_level_above_the_conduction_band_bottom_eV": {"300 K": [-0.24, -0.18, -0.12, -0.06], "600 K": [-0.48, -0.36, -0.25, -0.12], "900 K": [-0.73, -0.55, -0.37, -0.19]}, "conductivity_mass_in_electron_masses": {"300 K": [750, 750, 750, 810], "600 K": [1500, 1500, 1500, 1600], "900 K": [2200, 2200, 2300, 2400]}, "seebeck_mass_in_electron_masses": {"300 K": [12, 12, 12, 11], "600 K": [6.2, 6.2, 6.2, 5.6], "900 K": [4.2, 4.2, 4.1, 3.7]}, "highest_power_factor_over_relaxation_time_1e10_W_per_m_K2_s": {"300 K": 0.16, "600 K": 0.083, "900 K": 0.055}, "doping_at_that_power_factor_per_cm3": {"300 K": 1e+21, "600 K": 1e+21, "900 K": 1e+21}, "seebeck_coefficient_at_that_power_factor_microvolt_per_K": {"300 K": -217, "600 K": -218, "900 K": -218}, "gap_of_these_bands_eV": 2.01}, "structure": {"cell": {"a": 8.391}, "sites": [["Ba", "8c", 0.25, 0.25, 0.25], ["Mg", "4a", 0, 0, 0], ["U", "4b", 0.5, 0.5, 0.5], ["O", "24e", 0.2518, 0, 0]], "relaxed_in": "r²SCAN", "starting_structure": "a calculated one from the Materials Project"}, "ground_state": {"method": "r²SCAN", "program": "dft", "energy_above_hull_meV_per_atom": 0, "magnetic_order": "none"}, "notes_on_the_results": {"notes": ["The undoped crystal's own electrons and holes change the coefficient by 10 μV/K or more up to 10¹⁸ per cm³ at 900 K, and the second set's often at heavier doping and lower temperature too. Those values hang on the gap, and on giving electrons and holes the same relaxation time. r²SCAN usually makes a gap too narrow. HSE06 gives these bands a gap of 3.63 eV.", "The electrons are so heavy that they may hop rather than move in bands, which the calculation assumes.", "The bands have a gap of 2.01 eV, against a gap of 2.31 eV without spin–orbit coupling. r²SCAN puts empty f bands too low and filled ones too high, so these results would be unreliable if the narrow f bands of U lay near a band edge, which this calculation doesn't tell.", "Within 0.3 eV of their bottom, the conduction bands have minima at X (one valley). Valleys with a barrier of under 15 meV between them count as one. Where two bands cross, the interpolation can make the crossing look like a valley.", "The electrons are so heavy that their band is probably the f band of U, so these values are unreliable.", "The sums count the calculated bands' states within 1.2 eV of the band edges, with BoltzTraP2's limit on the Fermi function's argument (fd._FD_XMAX) set to 60. For the second set, our script finds the mean squared velocity at each energy in bins of 0.005 meV, on up to eight randomly shifted k-meshes.", "BoltzTraP2 interpolated the bands from 58 k-points that symmetry leaves distinct, and misses further points near the edges by about 1 meV. As a check, the sums were repeated with those further points in the interpolation, with other random shifts. That changes the given tables of Seebeck coefficients and conductivities by 4% or less, with a coefficient's size taken as at least 86 μV/K and at most 500.", "The undoped values hang on the gap, and the coefficient above all on the assumption that electrons and holes have the same relaxation time. At 900 K they hold only for a perfect crystal, since a real one's defects can outnumber so few carriers. At 300 and 600 K so few carriers cross the gap that they aren't given.", "The highest power factor is sought among the dopings of 10¹⁷ to 10²¹ per cm³ that give the coefficient the carriers' own sign, and leave the Fermi level within 0.5 eV of the gap. At 300, 600 and 900 K it is still rising at one of those limits."]}, "run_times": {"this_property": ["r²SCAN+SOC single point with band energies, 2 runs (10 atoms, 4×4×4 k-mesh): 8 s (bands at 20 k-points) and 12 s (bands at 78 k-points) on 16 vCPUs (AMD EPYC).", "BoltzTraP2, band interpolation and Boltzmann transport, 2 runs (10 atoms, 9 bands): 12 s (58 irreducible k-points) and 13 s (98 irreducible k-points) on 4 vCPUs (AMD EPYC).", "BoltzTraP2, band interpolation and search for valleys (10 atoms, 9 bands, 58 irreducible k-points): 3 s on 4 vCPUs (AMD EPYC).", "Together these used 7.2 vCPU-minutes."]}}